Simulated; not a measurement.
{"formula": "La5Co2In", "space_group": "Immm", "property": "optical response and colour of a metal", "method": {"name": "r²SCAN", "program": "dft", "known_error": "In our tests on 21 metals, its reflectance near 633 nm missed the measured one by 4 percentage points in the median, but by 19 to 28 in copper, TiN and AuAl₂, and in an earlier test by 38 in VN."}, "notes": ["The spectrum is that of independent particles, without local fields or spin–orbit coupling. The free electrons' damping isn't calculated, but taken as 0.1 eV. The transitions between bands are smeared by 0.1 eV, and their lifetimes, which would smooth peaks and dips, are left out.", "A reflectance is a flat surface's at normal incidence, and the colour is that of its mirror reflection in daylight. They and ε are means over polarisations. The film is free-standing and has that mean ε, and the sunlight is AM1.5G. The sphere is far smaller than the wavelength, and a value for a range is a mean over photon energy.", "r²SCAN misplaces the f levels of La, so the transitions from or to them are unreliable.", "The lowest plasmon is taken as the first energy at which ε₁ rises through zero with an ε₂ under 2, or under 5 if that zero is sharp. The strongest peak of energy loss can lie far higher. Over 8 eV ε₁ often grazes zero, so the plasmon can be many eV wide, and another zero could have counted. Its energy hasn't been tested against measurement.", "The remaining notes are on the crystal's structure and ground state.", "r²SCAN puts the magnetic metals Cr, Fe and Co too low in energy beside many of their compounds, so one that has been made can seem unstable, most of all where that element is among its competing phases."], "structure": {"cell": {"a": 4.019, "b": 7.294, "c": 15.45}, "sites": [["La", "2a", 0, 0, 0], ["La", "8l", 0, 0.239, 0.3477], ["Co", "4i", 0, 0, 0.1801], ["In", "2d", 0.5, 0, 0.5]], "relaxed_in": "r²SCAN", "starting_structure": "a calculated one from the Alexandria database"}, "values": {"unscreened_plasma_energy_of_free_electrons_eV": 3.11, "least_unscreened_plasma_energy_over_polarisations_eV": 2.42, "polarisation_of_plasmon_and_onset": "along a", "lowest_plasmon_eV": 10.27, "interband_onset_eV": null, "reflectance_percent": {"450 nm": 57, "550 nm": 59, "633 nm": 59, "650 nm": 59}, "permittivity_at_633_nm": {"ε1": -2.9, "ε2": 21}, "interband_ε2": {"0.5 eV": 89, "0.75 eV": 59, "1 eV": 41, "1.25 eV": 30, "1.5 eV": 26, "2 eV": 21, "3 eV": 13, "5 eV": 5.7}, "plasmonic_quality_−ε1/ε2_at_633_nm": 0.14, "colour_CIELAB": {"L*": 81, "a*": 0, "b*": 1, "C*": 1}, "sunlight_absorbed_by_an_opaque_piece_percent": 37, "daylight_through_a_10_nm_film_percent": 22, "width_of_hyperbolic_range_eV": 0.0, "absorption_of_a_small_sphere_in_water_um2_per_um3": {"400 to 700 nm": 16, "700 to 1350 nm": 4.9}, "mean_interband_ε2_from_800_to_2500_nm": 45}, "ground_state": {"method": "r²SCAN", "program": "dft", "energy_above_hull_meV_per_atom": 136, "magnetic_order": "none"}, "notes_on_the_results": {"notes": ["The free electrons' plasma energy is 3.11 eV (3.7 along a, 2.4 along b and 3.1 along c). The plasmon is given for light polarised along a, where the crystal conducts best. With the transitions between bands, the lowest plasmon lies at 10.27 eV, where that polarisation's ε₁ rises through zero and ε₂, with the free electrons' part, is 0.76.", "For light polarised along a, the ε₂ of the transitions between bands is already over 1 at 0.3 eV, the lowest energy that is looked at, so no onset is given. A clear window, in which it stays under 1 just above the plasmon, is looked for only where the plasmon lies under 5 eV.", "At 633 nm, by axis, ε is −12 + 17i along a, 4.3 + 23i along b and −1.4 + 22i along c. Depending on the polarisation, it reflects 67% along a, 53% along b and 56% along c, a contrast of 14 points.", "The absorption of a small sphere of it in water has no strong, clear peak between 0.5 and 5 eV, but rises to 93 μm² per μm³ by 5 eV. The sphere's plasmon needs ε₁ near −3.5 and a small ε₂.", "From 1.24 eV to 2.12 eV, ε₁ is negative for one polarisation and positive for another. But to count as hyperbolic it has to be larger in size than ε₂ in both, and no such range is 0.05 eV wide. Within that stretch it comes nearest at 1.92 eV, where ε is −12 + 19i along a, 4.2 + 22i along b and −1.5 + 22i along c."]}, "run_times": {"this_property": ["r²SCAN single point with independent-particle optics (8 atoms, 288 k-points, 144-point k-mesh for the optics, 184 bands, k·p interpolation between the k-points): 2.8 min on 4 vCPUs (AMD EPYC)."]}}